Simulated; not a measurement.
{"formula": "IrGa3", "space_group": "P4_2/mnm", "property": "orbital make-up of the electronic states", "method": {"name": "r²SCAN, with Löwdin's projections of the states", "program": "our DFT code", "known_error": "In our tests on 61 crystals, our DFT code and VASP agreed within 0.05 eV on a centre and 1 point on a share nine times in ten, but another choice of orbitals often changes a share by 10 to 60% of itself, and typically moves a centre by 0.1 eV, or by 0.3 for an early metal's d and 0.7 for a metal's p."}, "notes": ["Our DFT code projects the states on free atoms' orbitals, made orthogonal by Löwdin's method, and our own script averages over energy, so counts and shares are approximate.", "A shell's centre is the mean energy of the middle 80% of its filled states, over all its element's atoms, and its marks are the means around their 10% and 90% points. Its count includes its share of the bonds, so a formally empty shell has one too.", "Energies are from the valence-band top, and states are counted down to −12 eV, or −17 for Ga 4s and Ga 4p. A shell may have gaps between its marks, so its centre is a mean and needn't be a level. Weight in a distant band can pull a mark far out, and the centre too.", "The shares of the highest filled and the lowest empty state are means over any states that are degenerate with them. Those within 0.3 eV can differ, since a flatter band nearby can outweigh that state.", "The rest of the states lies in shells that aren't named, such as most elements' outer s, or in no orbital, as between the atoms. Most metals' empty p shells aren't projected on, so their neighbours' counts and shares take in part of that weight.", "These states are calculated without spin–orbit coupling, which would split Ir 5d, and could mix or swap the make-up of the band edges.", "The remaining notes are on the crystal's structure and ground state.", "In an intermetallic compound, boride, carbide or silicide of a transition metal, the gap in r²SCAN can be too wide as well as too narrow.", "With spin–orbit coupling a gap in r²SCAN is usually too narrow, so it needn't be nearer the real one than the gap without."], "caution": "The crystal's structure or ground state is in some doubt; see the notes after the results.", "structure": {"cell": {"a": 6.519, "c": 6.61}, "sites": [["Ir", "4f", 0.1603, 0.1603, 0], ["Ga", "4c", 0, 0.5, 0], ["Ga", "8j", 0.3623, 0.3623, 0.2414]], "relaxed_in": "r²SCAN", "starting_structure": "a calculated one from the Materials Project"}, "values": {"filled_shells": {"Ir 5d": {"electrons_per_atom": 8.0, "centre_eV": -3.99, "lower_mark_eV": -6.3, "upper_mark_eV": -1.9}, "Ga 4s": {"electrons_per_atom": 1.1, "centre_eV": -7.0, "lower_mark_eV": -10.2, "upper_mark_eV": -2.9}, "Ga 4p": {"electrons_per_atom": 2.0, "centre_eV": -4.35, "lower_mark_eV": -9.0, "upper_mark_eV": -0.9}}, "shares_within_0.3_eV_of_the_valence_band_top_percent": {"Ga 4p": 58, "Ir 5d": 30, "Ga 4s": 8, "the rest": 3}, "shares_within_0.3_eV_of_the_conduction_band_bottom_percent": {"Ga 4p": 55, "Ir 5d": 39, "Ga 4s": 5, "the rest": 1}, "shares_of_the_highest_filled_state_percent": {"Ga 4p": 52, "Ir 5d": 35, "Ga 4s": 10, "the rest": 3}, "shares_of_the_lowest_empty_state_percent": {"Ga 4p": 54, "Ir 5d": 42, "Ga 4s": 2, "the rest": 2}}, "ground_state": {"method": "r²SCAN", "program": "our DFT code", "energy_above_hull_meV_per_atom": 31, "magnetic_order": "none"}, "notes_on_the_results": {"notes": ["The remaining notes are on the crystal's structure and ground state.", "Another structure of this formula, one built by analogy with a form of IrIn₃, in space group Pnma, lies 23 meV per atom below the crystal."]}, "run_times": {"this_property": ["Our DFT code, r²SCAN single point with density of states (16 atoms, 5×5×5 k-mesh, 9×9×9 k-mesh for the density of states): 23 s on 16 vCPUs (AMD EPYC)."]}}